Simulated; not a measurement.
{"formula": "TiNi9Sb2", "space_group": "P4/mmm", "property": "orbital make-up of the electronic states", "method": {"name": "r²SCAN, with Löwdin's projections of the states", "program": "our DFT code", "known_error": "In our tests on 61 crystals, our DFT code and VASP agreed within 0.05 eV on a centre and 1 point on a share nine times in ten, but another choice of orbitals often changes a share by 10 to 60% of itself, and typically moves a centre by 0.1 eV, or by 0.3 for an early metal's d and 0.7 for a metal's p."}, "notes": ["Our DFT code projects the states on free atoms' orbitals, made orthogonal by Löwdin's method, and our own script averages over energy, so counts and shares are approximate.", "A shell's centre is the mean energy of the middle 80% of its filled states, over all its element's atoms, and its marks are the means around their 10% and 90% points. Its count includes its share of the bonds, so a formally empty shell has one too.", "Energies are from the Fermi level, and states are counted down to −12 eV, or −17 for Ti 3d, Sb 5s and Sb 5p. A shell may have gaps between its marks, so its centre is a mean and needn't be a level. Weight in a distant band can pull a mark far out, and the centre too.", "Densities of states are of both spins, and are converged to about 5%, except beside narrow peaks and in dips. Those at the Fermi level are averaged over about 0.1 eV, so beside a steep edge they take in its tail.", "The rest of the states lies in shells that aren't named, such as most elements' outer s, or in no orbital, as between the atoms. Most metals' empty p shells aren't projected on, so their neighbours' counts and shares take in part of that weight.", "These states are calculated without spin–orbit coupling, which would split Sb 5p."], "structure": {"cell": {"a": 3.663, "c": 10.895}, "sites": [["Ti", "1a", 0, 0, 0], ["Ni", "1c", 0.5, 0.5, 0], ["Ni", "2e", 0, 0.5, 0.5], ["Ni", "2h", 0.5, 0.5, 0.3309], ["Ni", "4i", 0, 0.5, 0.1583], ["Sb", "2g", 0, 0, 0.3294]], "relaxed_in": "r²SCAN", "starting_structure": "a calculated one from the Alexandria database"}, "values": {"filled_shells": {"Ti 3d": {"electrons_per_atom": 2.9, "centre_eV": -2.91, "lower_mark_eV": -4.7, "upper_mark_eV": -1.2}, "Ni 3d": {"electrons_per_atom": 8.9, "centre_eV": -2.17, "lower_mark_eV": -3.9, "upper_mark_eV": -0.9}, "Sb 5s": {"electrons_per_atom": 1.6, "centre_eV": -11.16, "lower_mark_eV": -12.8, "upper_mark_eV": -4.6}, "Sb 5p": {"electrons_per_atom": 3.6, "centre_eV": -5.54, "lower_mark_eV": -7.7, "upper_mark_eV": -2.3}}, "states_at_the_fermi_level_per_eV_per_atom": 0.7, "mean_states_per_eV_per_atom_in_ranges_from_the_fermi_level": {"−1.5 to 0 eV": 1.44, "−0.3 to 0 eV": 0.42, "0 to 0.3 eV": 0.76, "0 to 1.5 eV": 0.63}, "shares_at_the_fermi_level_percent": {"Ni 3d": 74, "Sb 5p": 15, "Ti 3d": 6, "the rest": 5}, "states_at_the_fermi_level_per_eV_per_atom_of_its_element": {"Ti 3d": 0.52, "Ni 3d": 0.69, "Sb 5s": 0.016, "Sb 5p": 0.63}}, "ground_state": {"method": "r²SCAN", "program": "our DFT code", "energy_above_hull_meV_per_atom": 31, "magnetic_order": "none"}, "notes_on_the_results": {"notes": ["Within 1.5 eV of the Fermi level the density of states, per eV and atom and averaged over about 0.1 eV, is highest (3.56) at the lower end of that range. Within 1.5 eV of the Fermi level it is lowest (0.35) at −0.20 eV."]}, "run_times": {"this_property": ["Our DFT code, r²SCAN single point with density of states (12 atoms, 400 k-points, 1,944-point k-mesh for the density of states): 18 s on 16 vCPUs (AMD EPYC)."]}}